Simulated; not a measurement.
{"formula": "Ca3Pd2Pt7", "space_group": "R-3m", "property": "plasma frequency and Fermi velocity", "method": {"name": "r²SCAN", "program": "The DFT code and BoltzTraP2 26.3.1", "known_error": "In our tests on 28 metals, its plasma frequencies missed the measured ones by 13% in the median and were mostly too high, most of all in the magnets Fe and FeSn, at 1.7 and 2.6 times the measured."}, "notes": ["BoltzTraP2 interpolated the bands from 663 irreducible k-points. The sums over the Fermi surface are at 300 K, without spin–orbit coupling. The plasma frequency is Drude's, unscreened. All electrons are taken to have one mean free path λ, which isn't calculated. Correlations that make electrons heavier are left out."], "structure": {"cell": {"a": 5.361, "c": 26.479}, "sites": [["Ca", "3a", 0, 0, 0], ["Ca", "6c", 0, 0, 0.1408], ["Pd", "6c", 0, 0, 0.3322], ["Pt", "3b", 0, 0, 0.5], ["Pt", "18h", 0.1651, 0.8349, 0.2484]], "relaxed_in": "r²SCAN", "starting_structure": "a calculated one from the Open Quantum Materials Database"}, "values": {"plasma_frequency_eV": 3.78, "rms_fermi_velocity_1e5_m_per_s": 4.6, "resistivity_times_mean_free_path_1e-16_ohm_m2": 17.3, "lowest_plasma_frequency_eV": 1.95, "highest_plasma_frequency_eV": 4.42, "resistivity_times_mean_free_path_along_best_axis_1e-16_ohm_m2": 13.0, "resistivity_times_mean_free_path_along_worst_axis_1e-16_ohm_m2": 53.4}, "ground_state": {"method": "r²SCAN", "program": "dft", "energy_above_hull_meV_per_atom": 0, "magnetic_order": "none"}, "notes_on_the_results": {"notes": ["The plasma frequency is 4.42 eV in the ab plane and 1.95 along c, with a root mean square of 3.78. On their own k-mesh, these sums have 0.47 states per eV and atom at the Fermi level.", "The resistivity times λ is 13.0 × 10⁻¹⁶ Ω m² in the ab plane and 53.4 along c, with a harmonic mean of 17.3."]}, "run_times": {"this_property": ["r²SCAN single point with band energies (12 atoms, 242 k-points, bands at 48 k-points): 27 s on 4 vCPUs (AMD EPYC).", "r²SCAN single point with band energies, 6 runs (12 atoms, 242 k-points): from 14 s (bands at 98 k-points) to 54 s (bands at 663 k-points) on 16 vCPUs (AMD EPYC), summing to 3.0 min.", "BoltzTraP2, band interpolation and Boltzmann transport, 4 runs (12 atoms, 7 bands): from 3 s (48 irreducible k-points) to 5 s (663 irreducible k-points) on 4 vCPUs (Intel Xeon), summing to 16 s.", "Together these used 50 vCPU-minutes."]}}